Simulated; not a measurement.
{"material": "Fe(110) on Ni₂Si(101) (Co₂Si structure)", "family": "metal films on silicides and a germanide", "design": {"metal": "Fe(110)", "substrate": "Ni2Si(101)"}, "interface": "Fe(110) on Ni₂Si(101) (Co₂Si structure)", "metal_structure": "bcc", "model": "A clean film on a clean face, at 0 K. It is strained to a common cell with at least six of its atoms to a layer, and never to a smaller one or a multiple of that, even where the two lattices match, so it usually meets the face at many different sites. The work of adhesion is the work to part them, or twice the metal's surface energy if that is less. The contact angle follows from it by the Young–Dupré equation.", "method": "r²SCAN+rVV10 with PAW at 450 eV, in the DFT code. The learned potential PET-MAD searched for the face's reconstruction and the film's placing, and DFT relaxed the lowest that it found, with the ceramic's lower half held and the film's outer layers rigid. There is no dipole correction. Each material's crystal and surface energy, and an insulator's band edges, were calculated once beforehand, and aren't among this design's timed runs.", "check_against_measurements": {"summary": "No measurement of wetting was found for these crystals, so the values are unchecked. On insulating oxides and halides, the same method's changes were 0.73 J/m² off, against 0.84 for predicting none.", "properties": {}}, "warnings": ["PET-MAD has no spin and distorts iron films, so this placing is little better than random. A defect left in the film can lower the work by about 0.25 J/m².", "The pair was screened for reactions by a potential with no spin, which can miss this metal's."], "work_of_adhesion_J_per_m2": 4.48, "work_to_part_J_per_m2": 4.48, "work_to_part_before_sides_relax_J_per_m2": 4.9, "work_to_part_by_PET_MAD_J_per_m2": 4.55, "given_back_as_sides_relax_J_per_m2": {"film": 0.06, "ceramic": 0.36}, "contact_angle_degrees": 55, "metal_surface_energy_J_per_m2": 2.84, "ceramic_surface_energy_mean_of_both_faces_J_per_m2": 2.36, "first_layer_above_highest_ceramic_atom_angstrom": 1.78, "first_layer_to_nearest_ceramic_atom": {"Fe–Si": {"least_angstrom": 2.32, "mean_angstrom": 2.61, "film_atoms": 11, "film_atoms_near_the_least": 8, "near_means_within_angstrom": 0.35}, "Fe–Ni": {"least_angstrom": 2.34, "mean_angstrom": 2.5, "film_atoms": 11, "film_atoms_near_the_least": 10, "near_means_within_angstrom": 0.35}}, "in_the_top_angstrom_of_a_cell_of_the_bare_face": "2 Si and 3 Ni", "area_angstrom2": 63.1, "film_principal_strains": [0.0306, -0.0336], "angle_as_laid_between_film_shortest_in_plane_bond_and_face_shortest_repeat_degrees": 37.6, "k_mesh": [4, 3, 1], "crystals": ["Ni₂Si is indexed in Pnma, with a = 4.908 Å, b = 3.693 Å, c = 6.997 Å, as DFT relaxed it. It started from the Crystallography Open Database's entry 2310985, which PET-MAD relaxed first."], "structure_relaxed_by_PET_MAD": {"cell_angstrom": [[0.0, 7.386, 0.0], [-8.547, 0.0, 0.0], [0.0, 0.0, 29.227]], "elements": ["Si", "Si", "Ni", "Ni", "Ni", "Ni", "Ni", "Ni", "Si", "Si", "Ni", "Ni", "Ni", "Ni", "Si", "Si", "Ni", "Ni", "Ni", "Ni", "Ni", "Ni", "Si", "Si", "Si", "Si", "Ni", "Ni", "Ni", "Ni", "Ni", "Ni", "Si", "Si", "Ni", "Ni", "Ni", "Ni", "Si", "Si", "Ni", "Ni", "Ni", "Ni", "Ni", "Ni", "Si", "Si", "Si", "Si", "Ni", "Ni", "Ni", "Ni", "Ni", "Ni", "Si", "Si", "Ni", "Ni", "Ni", "Ni", "Si", "Si", "Ni", "Ni", "Ni", "Ni", "Ni", "Ni", "Si", "Si", "Fe", "Fe", "Fe", "Fe", "Fe", "Fe", "Fe", "Fe", "Fe", "Fe", "Fe", "Fe", "Fe", "Fe", "Fe", "Fe", "Fe", "Fe", "Fe", "Fe", "Fe", "Fe", "Fe", "Fe", "Fe", "Fe", "Fe", "Fe", "Fe", "Fe", "Fe", "Fe", "Fe", "Fe", "Fe", "Fe", "Fe", "Fe", "Fe", "Fe", "Fe", "Fe", "Fe", "Fe"], "positions_angstrom": [[-4.565, 0.921, 5.5], [-4.565, 4.615, 5.5], [-2.954, 2.768, 5.728], [-2.954, 6.461, 5.728], [-6.806, 0.922, 6.047], [-6.806, 4.615, 6.047], [-0.358, 2.768, 5.968], [-0.358, 6.461, 5.968], [-1.615, 0.921, 5.98], [-1.615, 4.614, 5.98], [-5.164, 2.768, 6.659], [-5.164, 6.461, 6.659], [-3.466, 0.922, 7.516], [-3.466, 4.615, 7.516], [-7.253, 2.769, 7.457], [-7.253, 6.462, 7.457], [-0.068, 0.922, 7.761], [-0.068, 4.616, 7.761], [-1.872, 2.77, 7.993], [-1.872, 6.463, 7.993], [-5.942, 0.923, 8.396], [-5.942, 4.616, 8.396], [-4.159, 2.769, 8.668], [-4.159, 6.462, 8.668], [-1.65, 0.923, 9.381], [-1.65, 4.616, 9.381], [-8.43, 2.77, 9.55], [-8.43, 6.463, 9.55], [-3.958, 0.923, 10.061], [-3.958, 4.616, 10.061], [-5.89, 2.77, 10.109], [-5.89, 6.463, 10.109], [-7.248, 0.923, 10.306], [-7.248, 4.616, 10.306], [-2.325, 2.77, 10.574], [-2.325, 6.463, 10.574], [-0.686, 0.914, 11.443], [-0.69, 4.63, 11.412], [-4.312, 2.782, 11.791], [-4.294, 6.459, 11.801], [-5.651, 0.923, 12.034], [-5.644, 4.616, 12.021], [-7.57, 2.857, 11.982], [-7.557, 6.388, 12.008], [-3.072, 0.947, 12.369], [-2.992, 4.601, 12.361], [-1.318, 2.795, 12.636], [-1.328, 6.442, 12.663], [-7.612, 0.935, 13.229], [-7.363, 4.622, 13.64], [-5.764, 2.834, 13.777], [-5.671, 6.398, 13.79], [-1.306, 0.877, 14.015], [-1.296, 4.705, 14.183], [-2.884, 2.82, 14.267], [-3.079, 6.489, 14.188], [-4.315, 1.001, 14.325], [-4.33, 4.577, 14.215], [-8.339, 2.726, 14.425], [-8.168, 6.528, 14.516], [-6.454, 0.897, 15.15], [-5.781, 4.752, 15.932], [-1.6, 3.049, 16.258], [-1.406, 6.395, 16.01], [-2.666, 0.984, 16.032], [-3.181, 4.857, 16.174], [-4.57, 2.603, 16.032], [-4.66, 6.98, 16.186], [-0.153, 1.052, 16.227], [0.26, 4.579, 16.032], [-6.86, 2.769, 16.177], [-6.977, 6.556, 16.55], [-12.798, 8.636, 18.029], [-14.309, 10.609, 18.105], [-10.349, 8.976, 18.214], [-11.983, 10.925, 18.163], [-13.516, 13.016, 18.173], [-15.248, 8.349, 17.853], [-8.307, 10.205, 17.937], [-9.825, 12.138, 17.926], [-11.332, 6.731, 17.908], [-7.374, 12.37, 18.186], [-8.819, 6.972, 18.164], [-12.704, 7.086, 19.849], [-14.264, 9.004, 19.861], [-10.355, 7.464, 19.906], [-11.913, 9.495, 19.93], [-13.462, 11.564, 19.935], [-6.589, 6.586, 19.746], [-8.132, 8.586, 19.762], [-9.683, 10.572, 19.839], [-11.218, 12.536, 19.8], [-7.283, 10.904, 19.92], [-8.832, 12.878, 19.914], [-12.961, 8.538, 21.708], [-14.515, 10.552, 21.708], [-10.63, 9.209, 21.708], [-12.184, 11.224, 21.708], [-13.738, 13.238, 21.708], [-15.292, 7.866, 21.708], [-8.299, 9.881, 21.708], [-9.853, 11.895, 21.708], [-11.407, 6.523, 21.708], [-7.522, 12.566, 21.708], [-9.076, 7.195, 21.708], [-13.35, 7.195, 23.726], [-14.903, 9.209, 23.726], [-11.019, 7.866, 23.726], [-12.572, 9.881, 23.726], [-14.126, 11.895, 23.726], [-7.134, 6.523, 23.726], [-8.688, 8.538, 23.726], [-10.242, 10.552, 23.726], [-11.796, 12.566, 23.726], [-7.911, 11.224, 23.726], [-9.465, 13.238, 23.726]]}, "structure_relaxed_by_DFT": {"cell_angstrom": [[0.0, 7.386, 0.0], [-8.547, 0.0, 0.0], [0.0, 0.0, 29.227]], "elements": ["Si", "Si", "Ni", "Ni", "Ni", "Ni", "Ni", "Ni", "Si", "Si", "Ni", "Ni", "Ni", "Ni", "Si", "Si", "Ni", "Ni", "Ni", "Ni", "Ni", "Ni", "Si", "Si", "Si", "Si", "Ni", "Ni", "Ni", "Ni", "Ni", "Ni", "Si", "Si", "Ni", "Ni", "Ni", "Ni", "Si", "Si", "Ni", "Ni", "Ni", "Ni", "Ni", "Ni", "Si", "Si", "Si", "Si", "Ni", "Ni", "Ni", "Ni", "Ni", "Ni", "Si", "Si", "Ni", "Ni", "Ni", "Ni", "Si", "Si", "Ni", "Ni", "Ni", "Ni", "Ni", "Ni", "Si", "Si", "Fe", "Fe", "Fe", "Fe", "Fe", "Fe", "Fe", "Fe", "Fe", "Fe", "Fe", "Fe", "Fe", "Fe", "Fe", "Fe", "Fe", "Fe", "Fe", "Fe", "Fe", "Fe", "Fe", "Fe", "Fe", "Fe", "Fe", "Fe", "Fe", "Fe", "Fe", "Fe", "Fe", "Fe", "Fe", "Fe", "Fe", "Fe", "Fe", "Fe", "Fe", "Fe", "Fe", "Fe"], "positions_angstrom": [[-4.565, 0.921, 5.5], [-4.565, 4.615, 5.5], [-2.954, 2.768, 5.728], [-2.954, 6.461, 5.728], [-6.806, 0.922, 6.047], [-6.806, 4.615, 6.047], [-0.358, 2.768, 5.968], [-0.358, 6.461, 5.968], [-1.615, 0.921, 5.98], [-1.615, 4.614, 5.98], [-5.164, 2.768, 6.659], [-5.164, 6.461, 6.659], [-3.466, 0.922, 7.516], [-3.466, 4.615, 7.516], [-7.253, 2.769, 7.457], [-7.253, 6.462, 7.457], [-0.068, 0.922, 7.761], [-0.068, 4.616, 7.761], [-1.872, 2.77, 7.993], [-1.872, 6.463, 7.993], [-5.942, 0.923, 8.396], [-5.942, 4.616, 8.396], [-4.159, 2.769, 8.668], [-4.159, 6.462, 8.668], [-1.65, 0.923, 9.381], [-1.65, 4.616, 9.381], [-8.43, 2.77, 9.55], [-8.43, 6.463, 9.55], [-3.958, 0.923, 10.061], [-3.958, 4.616, 10.061], [-5.89, 2.77, 10.109], [-5.89, 6.463, 10.109], [-7.248, 0.923, 10.306], [-7.248, 4.616, 10.306], [-2.325, 2.77, 10.574], [-2.325, 6.463, 10.574], [-0.68, 0.918, 11.435], [-0.7, 4.617, 11.407], [-4.313, 2.773, 11.751], [-4.3, 6.458, 11.774], [-5.635, 0.92, 12.015], [-5.645, 4.61, 12.02], [-7.575, 2.855, 11.989], [-7.569, 6.374, 12.0], [-3.072, 0.942, 12.376], [-3.021, 4.601, 12.372], [-1.32, 2.786, 12.636], [-1.328, 6.442, 12.634], [-7.555, 0.928, 13.22], [-7.303, 4.604, 13.672], [-5.698, 2.813, 13.767], [-5.654, 6.387, 13.771], [-1.276, 0.886, 14.004], [-1.223, 4.658, 14.105], [-2.926, 2.808, 14.242], [-3.053, 6.46, 14.152], [-4.273, 0.968, 14.344], [-4.35, 4.582, 14.25], [-8.269, 2.705, 14.427], [-8.17, 6.524, 14.455], [-6.415, 0.892, 15.14], [-5.7, 4.663, 16.06], [-1.518, 3.007, 16.098], [-1.38, 6.33, 15.943], [-2.592, 0.896, 16.067], [-3.084, 4.811, 16.096], [-4.534, 2.496, 16.114], [-4.618, 6.921, 16.148], [-0.095, 1.03, 16.215], [0.296, 4.557, 16.053], [-6.838, 2.711, 16.244], [-6.972, 6.501, 16.38], [-12.792, 8.529, 18.118], [-14.363, 10.598, 18.265], [-10.457, 9.193, 18.19], [-12.051, 11.136, 18.143], [-13.602, 13.206, 18.189], [-15.142, 8.004, 18.102], [-8.208, 9.977, 18.173], [-9.767, 11.925, 18.099], [-11.289, 6.518, 18.046], [-7.375, 12.548, 18.264], [-8.924, 7.124, 18.183], [-13.192, 7.196, 20.181], [-14.753, 9.199, 20.197], [-10.862, 7.841, 20.166], [-12.413, 9.86, 20.195], [-13.959, 11.898, 20.231], [-6.973, 6.552, 20.199], [-8.544, 8.539, 20.188], [-10.096, 10.559, 20.194], [-11.642, 12.57, 20.159], [-7.758, 11.22, 20.217], [-9.311, 13.219, 20.195], [-12.764, 8.528, 22.228], [-14.318, 10.543, 22.228], [-10.434, 9.2, 22.228], [-11.987, 11.214, 22.228], [-13.541, 13.229, 22.228], [-15.095, 7.857, 22.228], [-8.103, 9.871, 22.228], [-9.656, 11.886, 22.228], [-11.21, 6.514, 22.228], [-7.326, 12.557, 22.228], [-8.88, 7.185, 22.228], [-13.153, 7.185, 24.246], [-14.707, 9.2, 24.246], [-10.822, 7.857, 24.246], [-12.376, 9.871, 24.246], [-13.93, 11.886, 24.246], [-6.937, 6.514, 24.246], [-8.491, 8.528, 24.246], [-10.045, 10.543, 24.246], [-11.599, 12.557, 24.246], [-7.714, 11.214, 24.246], [-9.268, 13.229, 24.246]]}, "run_times": ["search of a film's placings with PET-MAD (116 atoms): 236 s on 16 vCPUs (AMD EPYC).", "r²SCAN+rVV10 relaxation of a slab (116 atoms): 1,738 s on 60 vCPUs (Intel Xeon).", "r²SCAN+rVV10 relaxation of a slab, 5 runs (44 to 72 atoms): 116 to 1,884 s each on 16 vCPUs (AMD EPYC)."]}